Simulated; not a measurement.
{"formula": "AlN", "space_group": "P6_3mc", "property": "point defect", "of": {"defect": "interstitial Pd"}, "method": {"name": "HSE06 supercell at one k-point, with the atoms relaxed from where r²SCAN left them after a search in PBEsol, and corrected for its size, with r²SCAN's changes of energy in a larger supercell of 156 atoms", "program": "VASP 6.6.1, with our DFT code for the band gap and the permittivities, and pydefect 0.10.1 for the correction", "known_error": "Twelve levels of V to Ni in five semiconductors, none an oxide or halide, lay 0.2 eV too near the valence band on average and up to 0.75; those tests had no larger supercell, no relaxation in the hybrid and no 4d or 5d guest. This method failed a later check on impurities of many sorts, though it would have passed without the cases in Ge. It missed 11 of 52 measured levels, and we allowed at most a fifth. With each missed one put at a band edge, it was off by 17% of the gap on average, and a guess of mid-gap by 24%. That leaves out 54 more, which it hadn't settled or hadn't been run for. Of the 33 in hosts other than Ge it missed 2, and was off by 9%, against that guess's 24%."}, "notes": ["Charges from +4 to −4 were calculated, in a supercell of 64 atoms whose images lie 9.6 Å apart. There, at one mean-value k-point, away from Γ, VASP relaxed 25 defect structures with PBEsol, and then, with r²SCAN, the best at each charge that the defect held. A relaxation stops, often at its first step in the second functional, once it is predicted to gain under 4 meV more in the first or 8 meV in the second, and that gain is counted. One that runs out of steps may have up to 50 meV left. The size correction (after Kumagai and Oba) uses a static permittivity of 7.7 to 9.1 by axis.", "VASP then relaxed the perfect cell and nine of the defect's structures in HSE06, on the same lattice. The perfect cell's atoms hardly moved. The valence-band top is the perfect cell's highest level, moved by r²SCAN's step from its k-point to the true top, and the gap of 5.6 eV is HSE06's by our DFT code.", "The remaining notes are on the crystal's structure and ground state.", "The gap in r²SCAN is typically 20 to 30% too narrow, by our tests."], "caution": "Some of these results are doubtful; see the notes after them.", "values": {"host_band_gap_eV": 5.6, "stable_charges": null, "transition_levels": [{"charges": "+3/+2", "above_valence_band_eV": 0.26, "below_conduction_band_eV": 5.34}, {"charges": "+2/+1", "above_valence_band_eV": 1.34, "below_conduction_band_eV": 4.26}, {"charges": "+1/0", "above_valence_band_eV": null, "below_conduction_band_eV": null}, {"charges": "0/-1", "above_valence_band_eV": null, "below_conduction_band_eV": null}]}, "structure": {"cell": {"a": 3.107, "c": 4.979}, "sites": [["Al", "2b", "1/3", "2/3", 0], ["N", "2b", "1/3", "2/3", 0.3816]], "relaxed_in": "r²SCAN", "starting_structure": "a measured one from the Crystallography Open Database"}, "ground_state": {"method": "r²SCAN", "program": "our DFT code", "energy_above_hull_meV_per_atom": 0, "magnetic_order": "none"}, "notes_on_the_results": {"notes": ["The study in r²SCAN has these doubts. At a charge of 0 the search missed a lower structure, that of the next charge, so its energy and levels aren't settled. That charge may be the lowest in mid-gap, so the energy there isn't settled. The hybrid started only from its structures, so a level beside a charge of 0 isn't settled here either.", "At a charge of 0 the relaxation missed a lower structure, that of the next charge, so its levels aren't settled.", "With r²SCAN, VASP also relaxed the states that are stable or nearly so in a larger supercell, of 156 atoms whose images lie 12.3 Å apart, and corrected them likewise. That changed their energies by −0.29 eV at +4, −0.08 eV at +3, −0.03 eV at +2, +0.24 eV at +1, −0.50 eV at 0, +0.34 eV at −1 and +0.41 eV at −2. HSE06 wasn't run in that cell, and its energies at those charges are given the same changes. A still larger cell might move a level by up to as much again, either way.", "As the Fermi level rises through the gap, the defect's charge seems to go from +3 to +2, then +1, then 0, then −1. (+3/+2) lies 0.26 eV above the valence-band top and 5.34 eV below the conduction-band bottom. (+2/+1) lies 1.34 eV above the valence-band top and 4.26 eV below the conduction-band bottom. (+1/0) isn't settled, and came out 2.31 eV above the valence-band top and 3.29 eV below the conduction-band bottom. (0/−1) isn't settled, and came out 5.24 eV above the valence-band top and 0.36 eV below the conduction-band bottom.", "Counting from the valence-band top, the study from r²SCAN's energies, in the same gap, has (+4/+3) at 0.11 eV; (+3/+2) at 0.50 eV; (+2/+1) at 1.52 eV; (+1/0) at 2.53 eV; (0/−1) at 5.11 eV. Not all of that study's levels are settled.", "At a charge of +2, with two unpaired electrons and 54% of the atoms' spin on one Pd, it has 5 N at 2.08 to 2.29 Å and 4 Al at 2.33 to 2.54 Å, and one Al atom has moved 1.0 Å away from it. At a charge of +1, with one unpaired electron and 62% of the atoms' spin on one Pd, it has 4 N at 2.09 to 2.45 Å and 5 Al at 2.23 to 2.53 Å, and one Al atom has moved 1.1 Å away from it. At a charge of +3, with one unpaired electron and 73% of the atoms' spin on one Pd and one N, it has 6 N at 2.13 to 2.56 Å and 4 Al at 2.34 to 2.60 Å, and one Al atom has moved 0.9 Å away from it. At a charge of 0, it has 3 N at 2.04 to 2.15 Å and 6 Al at 2.18 to 2.49 Å. At a charge of −1, with one unpaired electron and 41% of the atoms' spin on one Pd, it has 1 N at 2.06 Å and 3 Al at 2.18 to 2.34 Å, and one Al atom has moved 1.0 Å away from it.", "The defect's own relaxation in HSE06 gained 0.03 eV at +4, 0.02 eV at +3, 0.02 eV at +2, 0.01 eV at +1, 0.03 eV at 0, 0.01 eV at −1, 0.01 eV at −2, 0.01 eV at −3 and 0.01 eV at −4.", "The following capture's numbers are only for information, and aren't settled, since its level isn't. At a charge of +1 the defect can capture an electron from the conduction-band bottom, which frees 3.29 eV. Its luminescence isn't settled, since with the atoms held the charge of 0 came out below its relaxed state, so these numbers are only for information. The relaxation is −0.67 eV within the cell, and −0.42 eV with the correction for its size, which would put the emission's peak at 3.71 eV.", "Where Pd has a partly filled d or f shell, its levels are less sure, since its starting structures and spins come from semilocal functionals, and a hybrid too can misplace such a shell. That near the valence-band top, and at so high a charge, (+3/+2) may not lie in the gap at all, given the error of the correction for the cell's size.", "Each charge's spin was chosen at a k-point that splits degenerate levels, and in PBEsol unless another came close there, so a higher one may be the true one. Only its likeliest places were calculated, so a lower one may have been missed. At a charge of 0 the larger supercell changed the energy by far more than is usual, so the two cells may have relaxed to different structures, and the energies and levels there are less sure. Only the nearest neighbours are listed, so longer bonds may be left out.", "HSE06 often makes so wide a gap too narrow, by a few tenths of an eV or, in the widest, by over 2 eV, so levels may lie further from one edge or both than is given, and one just inside the true gap may be missed.", "This defect has no settled list of stable charges in r²SCAN, HSE06 or DD-RSH-CAM, so the functionals aren't compared on those, or on whether it has donor or acceptor levels. Of the levels that can be compared, (+2/+1) differs most: r²SCAN, HSE06 and DD-RSH-CAM put it 27%, 24% and 30% of the way up their gaps, and differ by 6% of the gap. Levels that aren't settled in r²SCAN, HSE06 or DD-RSH-CAM are left out of this comparison, and the functionals may differ more on those. These results aren't independent: each hybrid starts from r²SCAN's structures and spins and tries no other charge, and r²SCAN takes HSE06's band edges.", "Across a series of dopants between the atoms in this crystal, r²SCAN, HSE06 and DD-RSH-CAM mostly agree on the trend of the levels that all three give as values. Among 12 dopants, 110 pairs of those levels have the same charges and lie at least 5% of the gap apart in some functional, and all three put 99 of these pairs in the same order. That leaves out any level that one of them doesn't settle, on which they may agree less. On whether a dopant can turn positive, negative, both or neither anywhere in the gap, they agree for 7 of the 10 whose stable charges all three give.", "The remaining notes are on the crystal's structure and ground state.", "Only estimates put some other structures of this formula higher, so one may still be lower. They rest partly on a stored DFT result in our DFT code's r²SCAN, and partly on structures that a learned potential relaxed, and DFT didn't."]}, "run_times": {"this_property": ["Our DFT code, r²SCAN single point (4 atoms, 320 k-points): 4 s on 4 vCPUs (AMD EPYC).", "Our DFT code, HSE06 single point (4 atoms, 144 k-points): 3 s on 16 vCPUs (AMD EPYC).", "Our DFT code, r²SCAN single point with band energies (4 atoms, 600 k-points, bands at 4 k-points): 4 s on 4 vCPUs (AMD EPYC).", "Our DFT code, r²SCAN DFPT Γ-point phonons, permittivity and Born charges with their ground state (4 atoms, 320 k-points, further k-points of its own for the field's response): 8 s on 4 vCPUs (Intel Xeon).", "pydefect, finite-size charge corrections, 46 runs: 2 to 3 s each on 4 vCPUs, summing to 94 s.", "Its runs, timed or not, include those on the perfect crystal, and the semilocal search for the defect's structures."]}}